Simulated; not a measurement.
{"formula": "BaCu5AuP2", "space_group": "P4/mmm", "property": "relaxed structure and formation energy", "method": {"name": "r²SCAN", "program": "dft", "known_error": "On compounds other than oxides and halides in our tests, it missed measured formation enthalpies by 0.06 eV per atom and volumes by 1.6% on average. Its competing phases and elements may have used one too. Put on one zero, their energies agreed within 0.13 meV per atom in nine of ten, but about one magnetic run in fifty ended in another state."}, "notes": ["A learned potential took the relaxation's first steps, and DFT finished it. No distortion of lower symmetry was looked for, except any that an order of spins or orbitals brings, so the crystal may be unstable against one.", "The values with spin–orbit coupling rest on a further run, with no atom moved. All the others leave it out.", "The hull is built from a list of measured and predicted phases of these elements, in the same method. Most of those were relaxed by a learned potential and then loosely by DFT, which in a few left the potential's cell as it was.", "In our tests the cohesive energies of 22 transition metals missed by 0.4 eV per atom on average, and a compound carries its elements' errors in proportion.", "The states at the Fermi level are averaged over about 0.1 eV.", "A label such as Cu1 counts that element's sites, in the structure's order.", "The formation energy is relative to bcc Ba, fcc Cu, fcc Au and black P (measured enthalpies usually start from red P or else from white P, which lies higher).", "Our list of phases has no other structure of this formula, so none was compared."], "structure": {"cell": {"a": 4.133, "c": 8.869}, "sites": [["Ba", "1a", 0, 0, 0], ["Cu", "1d", 0.5, 0.5, 0.5], ["Cu", "4i", 0, 0.5, 0.3174], ["Au", "1b", 0, 0, 0.5], ["P", "2h", 0.5, 0.5, 0.2085]], "relaxed_in": "r²SCAN", "before_relaxation": {"source": "a calculated one, made by putting other elements into a structure from the Materials Project or the Crystallography Open Database and relaxing it with the learned potential PET-OMat", "space_group": "P4/mmm", "cell": {"a": 4.149, "c": 8.89}, "sites": [["Ba", "1a", 0, 0, 0], ["Cu", "1d", 0.5, 0.5, 0.5], ["Cu", "4i", 0, 0.5, 0.3135], ["Au", "1b", 0, 0, 0.5], ["P", "2h", 0.5, 0.5, 0.2028]]}}, "values": {"formation_energy_eV_per_atom": -0.415, "energy_above_hull_meV_per_atom": 0, "cohesive_energy_eV_per_atom": 3.94, "band_gap_eV": 0.0, "states_at_fermi_level_per_eV_per_atom": 0.22, "unenhanced_sommerfeld_coefficient_mJ_per_K2_per_mol_of_atoms": 0.53, "density_g_per_cm3": 7.83, "volume_Å3_per_atom": 16.83, "magnetic_order": "none", "formation_energy_with_spin_orbit_eV_per_atom": -0.417, "band_gap_with_spin_orbit_eV": 0.0, "states_at_fermi_level_with_spin_orbit_per_eV_per_atom": 0.23, "dimensions_of_bonding": 3, "is_polar": false, "nearest_neighbours_Å": {"Cu–P": 2.28, "Cu–Au": 2.63, "Ba–P": 3.46}, "neighbours": {"Ba": "8 P at 3.46 Å [BaP₈ cube]", "Cu1": "2 P at 2.59 Å, 8 Cu at 2.63 Å and 4 Au at 2.92 Å", "Cu2": "2 P at 2.28 Å (130° apart), 6 Cu (2 at 2.63 and 4 at 2.92 Å) and 2 Au at 2.63 Å", "Au": "12 Cu (8 at 2.63 and 4 at 2.92 Å) [distorted cuboctahedron]", "P": "5 Cu (4 at 2.28 and 1 at 2.59 Å) and 4 Ba at 3.46 Å"}, "shortest_distances_of_other_pairs_Å": {"Ba–Cu": 3.49}, "lowest_mixture_of_other_formulas": [{"formula": "BaCu8P4", "space_group": "I4/m", "share_of_atoms": 0.481, "formation_energy_eV_per_atom": -0.355, "structure_is_from": "the Materials Project"}, {"formula": "BaAuP", "space_group": "P6_3/mmc", "share_of_atoms": 0.222, "formation_energy_eV_per_atom": -1.042, "structure_is_from": "the Materials Project"}, {"formula": "Cu3Au", "space_group": "Pm-3m", "share_of_atoms": 0.148, "formation_energy_eV_per_atom": -0.041, "structure_is_from": "the Materials Project"}, {"formula": "Cu", "share_of_atoms": 0.148}], "energy_above_that_mixture_meV_per_atom": -6}, "notes_on_the_results": {"notes": ["Through its 8 P, Ba shares faces with 4 Ba, and edges with 4 Ba. That count leaves out Cu and Au.", "No lower state came from starting with parallel spins."]}, "run_times": {"relaxation_and_ground_state": ["The learned potential PET-MAD, first guess at the structure, which DFT may not use (9 atoms): 17 s on 4 vCPUs (AMD EPYC).", "r²SCAN single point, 5 runs (9 atoms): from 12 s (216 k-points, light settings) to 32 s (576 k-points) on 4 vCPUs (AMD EPYC), summing to 97 s.", "r²SCAN relaxation (9 atoms, 294 k-points, 4 steps): 38 s on 4 vCPUs (AMD EPYC).", "r²SCAN relaxation (9 atoms, 576 k-points, 5 steps): 13 s on 16 vCPUs (AMD EPYC).", "r²SCAN single point with band energies (9 atoms, 294 k-points, bands at 148 k-points): 13 s on 16 vCPUs (AMD EPYC).", "r²SCAN single point with density of states (9 atoms, 128 k-points, 1,024-point k-mesh for the density of states): 21 s on 4 vCPUs (AMD EPYC).", "r²SCAN+SOC single point with density of states (9 atoms, 128 k-points, 1,024-point k-mesh for the density of states): 31 s on 16 vCPUs (AMD EPYC).", "Together these used 27 vCPU-minutes."]}}